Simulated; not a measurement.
{"formula": "BiTi2Se6", "space_group": "C2/m", "property": "optical response and colour of a metal", "method": {"name": "r²SCAN+rVV10", "program": "dft", "known_error": "In our tests on 21 metals, its reflectance near 633 nm missed the measured one by 4 percentage points in the median, but by 19 to 28 in copper, TiN and AuAl₂, and in an earlier test by 38 in VN."}, "notes": ["The spectrum is that of independent particles, without local fields or spin–orbit coupling. The free electrons' damping isn't calculated, but taken as 0.1 eV. The transitions between bands are smeared by 0.1 eV, and their lifetimes, which would smooth peaks and dips, are left out.", "A reflectance is a flat surface's at normal incidence, and the colour is that of its mirror reflection in daylight. They and ε are means over polarisations. The film is free-standing and has that mean ε, and the sunlight is AM1.5G. The sphere is far smaller than the wavelength, and a value for a range is a mean over photon energy. The dip is the lowest clear local minimum from 390 to 750 nm, and its place is only rough.", "Local fields would change ε most for light polarised perpendicular to its layers.", "The lowest plasmon is taken as the first energy at which ε₁ rises through zero with an ε₂ under 2, or under 5 if that zero is sharp. The strongest peak of energy loss can lie far higher."], "values": {"unscreened_plasma_energy_of_free_electrons_eV": 2.12, "least_unscreened_plasma_energy_over_polarisations_eV": 1.16, "polarisation_of_plasmon_and_onset": "in the direction in which the crystal conducts best", "lowest_plasmon_eV": 7.0, "interband_onset_eV": null, "reflectance_percent": {"450 nm": 32, "550 nm": 38, "633 nm": 39, "650 nm": 40}, "permittivity_at_633_nm": {"ε1": 4.6, "ε2": 10}, "dip_in_reflectance": {"wavelength_nm": 480, "reflectance_percent": 31}, "interband_ε2": {"0.5 eV": 18, "0.75 eV": 11, "1 eV": 7.3, "1.25 eV": 10, "1.5 eV": 18, "2 eV": 10, "3 eV": 8.6, "5 eV": 9.8}, "colour_CIELAB": {"L*": 67, "a*": 0, "b*": 6, "C*": 6}, "sunlight_absorbed_by_an_opaque_piece_percent": 60, "daylight_through_a_10_nm_film_percent": 42, "width_of_hyperbolic_range_eV": 0.0, "absorption_of_a_small_sphere_in_water_um2_per_um3": {"400 to 700 nm": 14, "700 to 1350 nm": 4.9}, "mean_interband_ε2_from_800_to_2500_nm": 12}, "structure": {"cell": {"a": 16.685, "b": 3.646, "c": 7.466, "beta": 102.12}, "sites": [["Ti", "4i", 0.3283, 0, 0.6549], ["Bi", "2a", 0, 0, 0], ["Se", "4i", 0.1757, 0, 0.1073], ["Se", "4i", 0.1717, 0, 0.5897], ["Se", "4i", 0.4853, 0, 0.7022]], "relaxed_in": "r²SCAN+rVV10", "starting_structure": "a guess, made by putting other elements into a known structure and scaling its cell"}, "ground_state": {"method": "r²SCAN+rVV10", "program": "dft", "energy_above_hull_meV_per_atom": 92, "magnetic_order": "none"}, "notes_on_the_results": {"notes": ["The free electrons' plasma energy is 2.12 eV (3.1 along b, 1.5 perpendicular to the ab plane and 1.2 along a). The plasmon is given for light polarised in the direction in which the crystal conducts best. That polarisation's ε₁ first rises through zero at 0.90 eV, but with an ε₂ of 6.4 that is too damped to count as a plasmon. The lowest zero that is sharp, or has little loss, is the plasmon at 7.00 eV.", "Up to 8 eV, the mean ε₂ of the transitions between bands has local peaks of 18 at 1.5 eV and 14 at 4.0 eV. For light polarised in the direction in which the crystal conducts best, the ε₂ of the transitions between bands is already over 1 at 0.3 eV, the lowest energy that is looked at, so no onset is given. A clear window, in which it stays under 1 just above the plasmon, is looked for only where the plasmon lies under 5 eV.", "At 633 nm, by axis, ε is 1.4 + 12i at 46° from c, 2.8 + 13i along b and 9.6 + 5.9i at 34° from a. Depending on the polarisation, the reflectance runs from 31 to 44%, a contrast of 13 points.", "Between 0.5 and 5 eV, a small sphere of it in water absorbs with its most prominent peak at 2.44 eV, where its cross-section for each volume is 17 μm² per μm³ and ε is 1.7 + 8.6i for the polarisation that absorbs most. By 5 eV that cross-section has risen further, to 54. The sphere's plasmon needs ε₁ near −3.5 and a small ε₂.", "From 0.3 eV, the lowest energy that is looked at, to 0.89 eV, ε₁ is negative for one polarisation and positive for another, and that is the widest of several such stretches. But to count as hyperbolic it has to be larger in size than ε₂ in both, and no such range is 0.05 eV wide. Within that stretch it comes nearest at 0.77 eV, where ε is −7.0 + 7.4i along b and 6.8 + 7.9i at 30° from a."]}, "run_times": {"this_property": ["r²SCAN+rVV10 single point with independent-particle optics (9 atoms, 288 k-points, 144-point k-mesh for the optics, 140 bands, k·p interpolation between the k-points): 39 s on 16 vCPUs (AMD EPYC)."]}}